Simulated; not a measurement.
{"formula": "MnRhCu2", "space_group": "P4/mmm", "property": "magnetic ground state among collinear orders", "method": {"name": "r²SCAN", "program": "dft", "known_error": "On metals of V to Ni other than oxides and halides in our tests, it told rightly whether a magnet has a net moment or is an antiferromagnet in 82 of 96, made strong magnets' net moments 14% too large on average, and gave moments to 13 of 22 that have no magnetic order. Its competing phases and elements may have used any of our builds. Put on one zero, their energies agreed within 0.13 meV per atom in nine of ten, but about one magnetic run in fifty ended in another state."}, "notes": ["The moments are spins alone, and a site's is that within a sphere whose radius is about 0.4 of its atom's shortest bond.", "Plain r²SCAN's moments in the antiferromagnetic metals that we tested were about right where the measured ones are large, but 1 to 2 μB too high where those are about 2 μB or less. Plain r²SCAN also gives moments, small or large, to many metals that have no magnetic order."], "caution": "Some of these results are doubtful; see the notes after them.", "values": {"magnetic_order": "antiferromagnetic", "kind_of_order_is_decided_in_this_method": true, "net_moment_μB_per_formula_unit": 0.0, "site_moments_μB": {"Mn": [3.89, -3.89], "Rh": [0.18, -0.18]}, "list_of_orders": [{"order": "the ground state's order (spins opposed in none of the Mn–Mn pairs at 3.65 Å and all at 3.83 Å)", "energy_meV_per_magnetic_atom": -22}, {"order": "spins opposed in all of the Mn–Mn pairs at 3.65 Å and none at 3.83 Å", "energy_meV_per_magnetic_atom": -19.3}, {"order": "parallel spins", "energy_meV_per_magnetic_atom": 0}, {"order": "spins opposed in all of the Mn–Mn pairs at 3.65 Å and all at 3.83 Å", "energy_meV_per_magnetic_atom": 74}]}, "structure": {"cell": {"a": 3.647, "c": 3.847}, "sites": [["Mn", "1a", 0, 0, 0], ["Rh", "1c", 0.5, 0.5, 0], ["Cu", "2e", 0, 0.5, 0.5]], "relaxed_in": "r²SCAN", "starting_structure": "a calculated one from the Alexandria database"}, "ground_state": {"method": "r²SCAN", "program": "dft", "energy_above_hull_meV_per_atom": 38}, "notes_on_the_results": {"notes": ["By their coarse meshes of k-points, the list's energies can be several meV off.", "Spins are parallel out to 3.65 Å, and opposed in all of the Mn–Mn pairs at 3.85 Å and in none at 5.16 Å. The spins form alternating (001) layers, 3.8 Å apart.", "This is the lowest state found from six collinear starts. The list's distances and energies, per Mn, are from rougher runs with fewer k-points, on the structure relaxed from parallel spins. With the two compared states relaxed and with the full k-points, this state lies 19.5 meV per Mn below parallel spins. The list leaves out further states, from +83 up."]}}